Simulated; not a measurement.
{"formula": "LiMnP3O9", "space_group": "P2_12_12_1", "property": "electronic permittivity and Born charges", "method": {"name": "HSE06 perturbation theory, with the ions held, on the structure from r²SCAN+U (U = 1.7 eV on Mn), in its magnetic order", "program": "dft", "known_error": "In our tests of HSE06 on 15 magnetic insulators, beside four in which it gave no value or didn't finish, the electronic permittivity was typically 6% from the measured one, and no crystal's mean error was much over 10%, except in two compounds of Eu, whose values were 20 and 51% too high."}, "notes": ["The indices and the reflectance, at normal incidence, hold well below the gap and above the vibrations, and the polarisability is by Clausius and Mossotti's relation. A single permittivity is a mean over directions, and the single index and the reflectance follow from the mean electronic permittivity. The principal indices are listed lowest first, and the birefringence is their spread.", "Tensors have x along a and y in the plane of a and b, and a Born tensor is that of the atom at its site's listed position, with a row for each direction of the field. An element's sites are numbered in the structure's order.", "The structure's stability wasn't tested in HSE06.", "The remaining notes are on the crystal's structure and ground state.", "In our tests on oxides of divalent Mn or Ni, the gap in r²SCAN with a U was mostly too narrow, by up to 1.8 eV.", "r²SCAN+U can choose the wrong magnetic order, or give one to a crystal that really has none."], "caution": "The crystal's structure or ground state is in some doubt; see the notes after the results.", "values": {"electronic_permittivity": 2.6, "refractive_index": 1.61, "principal_refractive_indices": [1.606, 1.617, 1.618], "birefringence": 0.011, "reflectance_below_the_gap": 0.055, "electronic_polarisability_Å3_per_formula_unit": 13.4, "electronic_permittivity_tensor": [[2.61, 0, 0], [0, 2.62, 0], [0, 0, 2.58]], "born_charges_e": [{"site": "Li", "mean": 1.2, "tensor": [[1.25, -0.03, -0.07], [0.06, 1.15, 0.05], [0.01, -0.1, 1.19]]}, {"site": "Mn", "mean": 2.53, "tensor": [[2.49, -0.02, 0.12], [-0.19, 2.53, 0.07], [-0.07, -0.08, 2.58]]}, {"site": "P1", "mean": 3.63, "tensor": [[4.0, 0.42, -0.43], [0.23, 3.29, 0.25], [0.09, -0.3, 3.6]]}, {"site": "P2", "mean": 3.55, "tensor": [[3.72, 0.15, -0.33], [0.2, 4.03, 0.44], [-0.15, -0.05, 2.91]]}, {"site": "P3", "mean": 3.63, "tensor": [[3.46, -0.04, -0.11], [-0.14, 3.7, 0.25], [-0.25, -0.59, 3.72]]}, {"site": "O1", "mean": -1.76, "tensor": [[-2.08, 0, 1.17], [0.1, -0.94, -0.25], [0.98, -0.13, -2.27]]}, {"site": "O2", "mean": -1.53, "tensor": [[-1.52, 0.37, -0.14], [0.36, -2.09, 0.18], [-0.11, 0.14, -0.99]]}, {"site": "O3", "mean": -1.56, "tensor": [[-1.74, -0.18, -0.44], [-0.11, -1.04, -0.05], [-0.52, -0.22, -1.9]]}, {"site": "O4", "mean": -1.54, "tensor": [[-1.66, -0.3, 0.49], [-0.25, -1.48, 0.33], [0.35, 0.39, -1.49]]}, {"site": "O5", "mean": -1.54, "tensor": [[-1.82, 0.45, 0.16], [0.5, -1.55, -0.28], [0.09, -0.19, -1.26]]}, {"site": "O6", "mean": -1.75, "tensor": [[-2.48, -1.06, -0.03], [-1.13, -1.89, -0.12], [0.01, -0.08, -0.87]]}, {"site": "O7", "mean": -1.58, "tensor": [[-1.11, 0.07, -0.21], [0.11, -1.22, 0.23], [-0.31, 0.37, -2.41]]}, {"site": "O8", "mean": -1.56, "tensor": [[-1.41, -0.46, 0.34], [-0.51, -1.88, 0.36], [0.23, 0.17, -1.41]]}, {"site": "O9", "mean": -1.71, "tensor": [[-1.11, 0.56, 0.25], [0.62, -2.61, -0.63], [0.21, -0.53, -1.4]]}]}, "structure": {"cell": {"a": 8.455, "b": 8.672, "c": 8.765}, "sites": [["Li", "4a", 0.1527, 0.1359, 0.3847], ["Mn", "4a", 0.1275, 0.8565, 0.1626], ["P", "4a", 0.0274, 0.3224, 0.6815], ["P", "4a", 0.1906, 0.4767, 0.1889], ["P", "4a", 0.1996, 0.8073, 0.5632], ["O", "4a", 0.0392, 0.773, 0.6557], ["O", "4a", 0.091, 0.6073, 0.1342], ["O", "4a", 0.105, 0.8775, 0.9166], ["O", "4a", 0.1284, 0.3812, 0.3179], ["O", "4a", 0.1284, 0.1958, 0.6193], ["O", "4a", 0.1374, 0.4633, 0.734], ["O", "4a", 0.1571, 0.8624, 0.4082], ["O", "4a", 0.1919, 0.0968, 0.1585], ["O", "4a", 0.2306, 0.3641, 0.0483]], "relaxed_in": "r²SCAN+U (U = 1.7 eV on Mn)", "starting_structure": "a calculated one from the Materials Project"}, "ground_state": {"method": "r²SCAN+U", "program": "dft", "energy_above_hull_meV_per_atom": 0, "magnetic_order": "antiferromagnetic", "kind_of_order_is_decided_in_this_method": false}, "notes_on_the_results": {"notes": ["The remaining notes are on the crystal's structure and ground state.", "Learned potentials relaxed some other structures of this formula and put them higher, and DFT didn't calculate them, so one may still be lower.", "The magnetic order is undecided, since the lowest states are too close to rank with confidence.", "The gap depends on the order: in r²SCAN+U and on the same k-points, another state, with a net moment of 5.0 μB per formula unit, has a gap that is 0.17 eV narrower."]}, "run_times": {"this_property": ["HSE06 single point (56 atoms, 4 k-points, spin-polarised): 64 s on 16 vCPUs (Intel Xeon).", "HSE06 DFPT permittivity and Born charges with their ground state (56 atoms, 4 k-points, further k-points of its own for the field's response, spin-polarised): 6.6 min on 32 vCPUs (AMD EPYC).", "Together these used 3.8 vCPU-hours."]}}